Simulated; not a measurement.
{"formula": "Zr4PtAl", "space_group": "I422", "property": "plasma frequency and Fermi velocity", "method": {"name": "r²SCAN", "program": "The DFT code and BoltzTraP2 26.3.1", "known_error": "In our tests on 28 metals, its plasma frequencies missed the measured ones by 13% in the median and were mostly too high, most of all in the magnets Fe and FeSn, at 1.7 and 2.6 times the measured."}, "notes": ["BoltzTraP2 interpolated the bands from 196 irreducible k-points. The sums over the Fermi surface are at 300 K, without spin–orbit coupling. The plasma frequency is Drude's, unscreened. All electrons are taken to have one mean free path λ, which isn't calculated. Correlations that make electrons heavier are left out."], "values": {"plasma_frequency_eV": 2.49, "rms_fermi_velocity_1e5_m_per_s": 2.28, "resistivity_times_mean_free_path_1e-16_ohm_m2": 20.6, "lowest_plasma_frequency_eV": 1.82, "highest_plasma_frequency_eV": 3.47, "resistivity_times_mean_free_path_along_best_axis_1e-16_ohm_m2": 12.1, "resistivity_times_mean_free_path_along_worst_axis_1e-16_ohm_m2": 31.8}, "structure": {"cell": {"a": 6.795, "c": 5.322}, "sites": [["Zr", "8j", 0.1558, 0.6558, 0.25], ["Pt", "2a", 0, 0, 0], ["Al", "2b", 0, 0, 0.5]], "relaxed_in": "r²SCAN", "starting_structure": "a calculated one, made by putting other elements into a structure from the Materials Project or the Crystallography Open Database and relaxing it with the learned potential PET-OMat"}, "ground_state": {"method": "r²SCAN", "program": "dft", "energy_above_hull_meV_per_atom": 28, "magnetic_order": "none"}, "notes_on_the_results": {"notes": ["The plasma frequency is 1.82 eV in the ab plane and 3.47 along c, with a root mean square of 2.49. On their own k-mesh, these sums have 0.94 states per eV and atom at the Fermi level.", "The resistivity times λ is 31.8 × 10⁻¹⁶ Ω m² in the ab plane and 12.1 along c, with a harmonic mean of 20.6."]}, "run_times": {"this_property": ["r²SCAN single point with band energies, 2 runs (6 atoms, 320 k-points): 11 s (bands at 75 k-points) and 23 s (bands at 196 k-points) on 4 vCPUs (AMD EPYC).", "r²SCAN single point with band energies (6 atoms, 320 k-points, bands at 320 k-points): 12 s on 16 vCPUs (AMD EPYC).", "BoltzTraP2, band interpolation and Boltzmann transport, 2 runs (6 atoms, 6 bands): 4 s (75 irreducible k-points) and 4 s (196 irreducible k-points) on 4 vCPUs (AMD EPYC).", "Together these used 6.0 vCPU-minutes."]}}